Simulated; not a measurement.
{"formula": "CuMgVO4", "space_group": "Cmcm", "property": "quasiparticle band gap", "method": {"name": "G₀W₀ from r²SCAN with the DFT code's correction for the incomplete basis, without phonons or spin–orbit coupling, but for the values that name the coupling", "program": "The DFT code, with the basis correction from", "known_error": "In our tests on 40 compounds of Cu, G₀W₀ from r²SCAN with the basis correction and the self-energy's diagonal alone missed 26 measured band gaps by 0.3 eV on average (by 14% in the median) and by 0.8 at worst, and was too wide in 6 and too narrow in 20. It lay from 0.19 eV below to 0.78 eV above the 14 measured optical gaps, which excitons can lower, and differed from them by 7% in the median. Spin–orbit coupling was included in those tests."}, "notes": ["For the gap with spin–orbit coupling, each band edge is moved as the coupling moves it in r²SCAN.", "Excitons absorb light below this gap: by some tens of meV in a covalent semiconductor, by up to several tenths of an eV in an oxide, and by 1 to 4 eV where molecular ions or separate groups, such as NO₂⁻ or VO₄³⁻, hold them.", "Coordinates of k are in the reciprocal axes of the conventional cell.", "The remaining notes are on the crystal's structure and ground state.", "r²SCAN binds monovalent Cu in oxides too weakly against divalent Cu and the metal, by about 0.1 eV for each Cu atom in our test against measurement. So it makes Cu₂O unstable against CuO and Cu, though the real one is stable."], "values": {"band_gap_eV": 2.35, "gap_type": "indirect", "valence_top_at": "near k = (0, 1, 0.4)", "conduction_bottom_at": "Γ", "least_direct_gap_eV": 2.52, "least_direct_gap_at": "near k = (0, 1, 0.21)", "numerical_error_eV": 0.25, "quasiparticle_weight_at_valence_top": 0.62, "quasiparticle_weight_at_conduction_bottom": 0.67, "gap_between_the_same_states_in_r²SCAN_eV": 1.35, "gap_between_the_same_states_with_bare_exchange_eV": 15.8, "band_gap_with_spin_orbit_eV": 2.33, "least_direct_gap_with_spin_orbit_eV": 2.5}, "structure": {"cell": {"a": 5.7, "b": 8.624, "c": 6.246}, "sites": [["Cu", "4c", 0, 0.3362, 0.25], ["Mg", "4a", 0, 0, 0], ["V", "4c", 0, 0.6436, 0.25], ["O", "8f", 0, 0.2412, 0.5299], ["O", "8g", 0.2479, 0.0231, 0.25]], "relaxed_in": "r²SCAN", "starting_structure": "a calculated one from the Materials Project"}, "ground_state": {"method": "r²SCAN", "program": "dft", "energy_above_hull_meV_per_atom": 19, "band_gap_eV": 1.35, "magnetic_order": "none"}, "notes_on_the_results": {"notes": ["On 128 k-points, with the screening and the empty bands cut off at 100 eV, G₀W₀'s gap is an unconverged 2.56 eV between the final edge states. Extrapolating the mesh, from 64 and 128 points, changes that by 0.00 eV. The DFT code's own correction for the incomplete basis, taken from two further runs on that finer mesh, one without it and one with it and with the program's own choice of bands and screening cutoff, changes it by −0.21 eV. An edge lies between the mesh's points, where the correction is interpolated. The numerical error is about ±0.25 eV, mostly from the basis. The basis's share of that error isn't measured for this crystal, but is taken as 40% of the correction, and at least 0.25 eV.", "The compact d levels of Cu and V converge very slowly with the basis in GW, so where they form a band edge, the gap rests on the DFT code's correction for that basis, and may be off by a few tenths of an eV. Its accuracy isn't established for V, where the error may be larger.", "Spin–orbit coupling changes r²SCAN's gap by under 0.02 eV.", "A quasiparticle's weight is near the value under which the one-step correction is unreliable.", "As is usual, this G₀W₀ takes only the self-energy's diagonal, and linearises the quasiparticle equation. The weights Z are from the runs without the basis correction.", "The DFT code gives the quasiparticle levels and their correction for the basis, and our own scripts extrapolate them in k-points and interpolate them onto a denser mesh of k-points."]}, "run_times": {"this_property": ["G₀W₀@r²SCAN quasiparticle energies with their ground state, 2 runs (14 atoms, 415 bands, 100 eV screening cutoff): 12 s (64 k-points) and 53 s (128 k-points) on 16 vCPUs.", "r²SCAN single point with band energies, 2 runs (14 atoms, 60 k-points): 10 s (bands at 2 k-points) and 17 s (bands at 32 k-points) on 4 vCPUs (Intel Xeon).", "G₀W₀@r²SCAN quasiparticle energies without the basis correction, with their ground state (14 atoms, 128 k-points, 415 bands, 100 eV screening cutoff): 2.8 min on 4 vCPUs (Intel Xeon).", "G₀W₀@r²SCAN quasiparticle energies with the basis correction, with their ground state (14 atoms, 128 k-points, 292 bands, 100 eV screening cutoff): 3.9 min on 4 vCPUs (Intel Xeon).", "r²SCAN+SOC single point with band energies (14 atoms, 60 k-points, with a search for the band edges over many further k-points): 16 s on 16 vCPUs (Intel Xeon).", "Together these used 50 vCPU-minutes."]}}